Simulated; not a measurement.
{"formula": "Hg9(AsO4)4", "space_group": "R3c", "property": "effective masses", "method": {"name": "r²SCAN without spin–orbit coupling or phonons, as the bare bands' conductivity masses, averaged over each edge's carriers at 300 K", "program": "The DFT code and BoltzTraP2 26.3.1", "known_error": "We have no test on bands as narrow as its holes', whose masses depend strongly on the functional, and whose real carriers often hop as small polarons, while in our tests the electrons' masses of 12 semiconductors were 8% off HSE06's."}, "notes": ["A carrier's mass is the harmonic mean over directions.", "The distance to the next band is the least at one k-point, among the states within 0.1 eV of the edge.", "Coordinates of k are in the reciprocal axes of the conventional cell.", "The remaining notes are on the crystal's structure and ground state.", "The gap in r²SCAN is typically 20 to 30% too narrow, by our tests."], "values": {"electron_mass_mₑ": 1.1, "electron_masses_by_direction_mₑ": {"in the ab plane": 1.8, "along c": 0.66}, "electron_density_of_states_mass_mₑ": 1.8, "effective_density_of_conduction_states_at_300_K_per_cm3": 6.2e+19, "conduction_bottom_at": "near k = (1, 0, 0.11)", "distance_to_the_next_conduction_band_eV": 0.36, "hole_mass_mₑ": 9.6, "hole_masses_by_direction_mₑ": {"in the ab plane": 11, "along c": 7.7}, "hole_density_of_states_mass_mₑ": 15, "effective_density_of_valence_states_at_300_K_per_cm3": 1.4e+21, "valence_top_at": "near k = (0.17, 0, 0.67)", "distance_to_the_next_valence_band_eV": 0.0}, "structure": {"cell": {"a": 16.736, "c": 10.958}, "sites": [["Hg", "18b", 0.0314, 0.2089, 0], ["Hg", "18b", 0.0636, 0.4952, 0.4406], ["Hg", "18b", 0.1653, 0.0582, 0.7981], ["As", "6a", 0, 0, 0.0836], ["As", "18b", 0.0933, 0.4073, 0.1672], ["O", "6a", 0, 0, 0.4319], ["O", "18b", 0.0078, 0.0978, 0.1457], ["O", "18b", 0.0117, 0.2972, 0.1349], ["O", "18b", 0.0452, 0.4649, 0.235], ["O", "18b", 0.1409, 0.4669, 0.0377], ["O", "18b", 0.1722, 0.4033, 0.2626]], "relaxed_in": "r²SCAN", "starting_structure": "a calculated one from the Materials Project"}, "ground_state": {"method": "r²SCAN", "program": "dft", "energy_above_hull_meV_per_atom": 1, "magnetic_order": "none"}, "run_times": {"this_property": ["r²SCAN single point with band energies, 6 runs (58 atoms, 3×3×3 k-mesh): from 21 s (bands at 1 k-point) to 8.7 min (bands at 320 k-points) on 16 vCPUs, summing to 25 min.", "BoltzTraP2, band interpolation and Boltzmann transport (58 atoms, 12 bands, 310 irreducible k-points): 2 s on 4 vCPUs (AMD EPYC).", "Together these used 6.5 vCPU-hours."]}}